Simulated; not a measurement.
{"formula": "MgFeIr2", "space_group": "Fm-3m", "property": "relaxed structure and formation energy", "method": {"name": "r²SCAN", "program": "our DFT code", "known_error": "On magnetic metals in our tests, it missed measured formation enthalpies by 0.08 eV per atom and volumes by 2% on average. Its competing phases and elements may have used any of our builds. Put on one zero, their energies agreed within 0.13 meV per atom in nine of ten, but about one magnetic run in fifty ended in another state."}, "notes": ["A learned potential took the relaxation's first steps, and DFT finished it. No distortion of lower symmetry was looked for, except any that an order of spins or orbitals brings, so the crystal may be unstable against one.", "The values with spin–orbit coupling rest on a further run, with no atom moved and the spins started along c. All the others leave it out. In our tests on six compounds, our DFT code and VASP differed by 0.01 eV per atom on average in the coupling's effect on the formation energy.", "The hull is built from a list of measured and predicted phases of these elements, in the same method. Most of those were relaxed by a learned potential and then loosely by DFT, which in a few left the potential's cell as it was.", "In our tests the cohesive energies of 22 transition metals missed by 0.4 eV per atom on average, and a compound carries its elements' errors in proportion.", "The states at the Fermi level are averaged over about 0.1 eV.", "The formation energy is relative to hcp Mg, ferromagnetic bcc Fe and fcc Ir.", "Our list of phases has no other structure of this formula, so none was compared.", "r²SCAN puts the magnetic metals Cr, Fe and Co too low in energy beside many of their compounds, so one that has been made can seem unstable, most of all where that element is among its competing phases. In our tests, the formation energies of CoSb, Co₂P, Zr₂Co, HfCo₂, FeGe, FeSi and Cr₃Si lay about 0.1 to 0.2 eV per atom above measured ones, but those of Pt's alloys with Cr or Fe (CrPt₃, FePt, FePt₃ and Fe₃Pt) lay about as far below.", "r²SCAN can give a metal moments that are too large, or that the real one lacks, and can choose the wrong order."], "values": {"formation_energy_eV_per_atom": -0.286, "energy_above_hull_meV_per_atom": 16, "cohesive_energy_eV_per_atom": 5.44, "band_gap_eV": 0.0, "states_at_fermi_level_per_eV_per_atom": 0.32, "unenhanced_sommerfeld_coefficient_mJ_per_K2_per_mol_of_atoms": 0.75, "density_g_per_cm3": 13.83, "volume_Å3_per_atom": 13.94, "magnetic_order": "ferromagnetic", "kind_of_order_is_decided_in_this_method": true, "net_moment_μB_per_formula_unit": 4.18, "formation_energy_with_spin_orbit_eV_per_atom": -0.269, "band_gap_with_spin_orbit_eV": 0.0, "states_at_fermi_level_with_spin_orbit_per_eV_per_atom": 0.35, "dimensions_of_bonding": 3, "is_polar": false, "nearest_neighbours_Å": {"Fe–Ir": 2.63, "Mg–Ir": 2.63}, "neighbours": {"Mg": "8 Ir at 2.63 Å and 6 Fe at 3.03 Å", "Fe": "8 Ir at 2.63 Å and 6 Mg at 3.03 Å", "Ir": "4 Fe at 2.63 Å, 4 Mg at 2.63 Å and 6 Ir at 3.03 Å"}, "lowest_mixture_of_other_formulas": [{"formula": "Mg2Ir3", "space_group": "C2/m", "share_of_atoms": 0.625, "formation_energy_eV_per_atom": -0.377, "structure_is_from": "the Materials Project"}, {"formula": "Fe3Ir", "space_group": "P4/mmm", "share_of_atoms": 0.25, "formation_energy_eV_per_atom": -0.164, "structure_is_by_analogy": true}, {"formula": "FeIr", "space_group": "Pm-3m", "share_of_atoms": 0.125, "formation_energy_eV_per_atom": -0.2, "structure_is_by_analogy": true}], "energy_above_that_mixture_meV_per_atom": 16}, "structure": {"cell": {"a": 6.065}, "sites": [["Mg", "4a", 0, 0, 0], ["Fe", "4b", 0.5, 0.5, 0.5], ["Ir", "8c", 0.25, 0.25, 0.25]], "relaxed_in": "r²SCAN", "before_relaxation": {"source": "a calculated one from the Open Quantum Materials Database", "space_group": "Fm-3m", "cell": {"a": 6.094}, "sites": [["Mg", "4a", 0, 0, 0], ["Fe", "4b", 0.5, 0.5, 0.5], ["Ir", "8c", 0.25, 0.25, 0.25]]}}, "notes_on_the_results": {"notes": ["The relaxed crystal is itself among the listed phases, one built by analogy with a form of MgFeRh₂."]}, "run_times": {"relaxation_and_ground_state": ["The learned potential PET-OMat, first guess at the structure, which DFT may not use (4 atoms): 8 s on 4 vCPUs (AMD EPYC).", "Our DFT code, r²SCAN single point, 8 runs: from 3 s (4 atoms, 8×8×8 k-mesh, light settings) to 18 s (16 atoms, 128 k-points, spin-polarised, light settings) on 4 vCPUs, summing to 67 s.", "Our DFT code, r²SCAN single point, 2 runs (spin-polarised): 8 s (8 atoms, 864 k-points) and 12 s (16 atoms, 432 k-points) on 16 vCPUs (Intel Xeon).", "Our DFT code, r²SCAN relaxation (4 atoms, 9×9×9 k-mesh, spin-polarised, 4 steps): 7 s on 4 vCPUs (Intel Xeon).", "Our DFT code, r²SCAN relaxation, 3 runs (spin-polarised): from 6 s (8 atoms, 864 k-points, 5 steps) to 14 s (16 atoms, 196 k-points, 5 steps) on 16 vCPUs, summing to 29 s.", "Our DFT code, r²SCAN single point with band energies (4 atoms, 16×16×16 k-mesh, bands at 132 k-points, spin-polarised): 18 s on 4 vCPUs (AMD EPYC).", "Our DFT code, r²SCAN single point with density of states (4 atoms, 14×14×14 k-mesh, spin-polarised): 16 s on 4 vCPUs (Intel Xeon).", "Our DFT code, r²SCAN+SOC single point with density of states (4 atoms, 14×14×14 k-mesh): 15 s on 16 vCPUs (Intel Xeon).", "Together these used 25 vCPU-minutes."]}}